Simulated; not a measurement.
{"formula": "Lu2Ge2O7", "space_group": "P4_12_12", "property": "a calculation that gave no result", "of": {"calculation": "a search for hops corrected by DFT", "settings": {"ion": "Lu", "by": "interstitial", "directions": 1}}, "method": {"name": "a search for hops corrected by DFT, for the crystal as relaxed in r²SCAN", "program": "UPET 0.3.1, and the DFT code"}, "notes": ["The remaining notes are on the crystal's structure and ground state.", "A real form can lie above another if it is made at high pressure or temperature. DFT can also misrank two forms, as r²SCAN puts rutile above anatase, and hcp Co above bcc.", "The gap in r²SCAN is typically 20 to 30% too narrow, by our tests."], "structure": {"cell": {"a": 6.726, "c": 12.235}, "sites": [["Lu", "8b", 0.1271, 0.3559, 0.1143], ["Ge", "8b", 0.101, 0.1496, 0.6322], ["O", "4a", 0.8045, 0.8045, 0], ["O", "8b", 0.0362, 0.0783, 0.871], ["O", "8b", 0.0646, 0.6624, 0.1793], ["O", "8b", 0.1429, 0.3216, 0.2938]], "relaxed_in": "r²SCAN", "starting_structure": "a calculated one from the Materials Project"}, "ground_state": {"method": "r²SCAN", "program": "dft", "energy_above_hull_meV_per_atom": 18, "magnetic_order": "none"}, "notes_on_the_results": {"notes": ["No barrier is given for interstitial Lu, since DFT didn't settle the saddle in 10 steps from the learned potential's structure. The search ran in the learned potential PET-OMat, in a supercell of 88 atoms that repeats every 9.5 Å, with the crystal's lattice held. The interstitial is made by adding Lu³⁺, against a uniform background charge. A real interstitial may take a lower charge than that. As the potential relaxes it in this supercell, without DFT, the interstitial can rest in several forms. Form A is at (0.85, 0.08, 0.18), with 3 O at 1.99 to 2.18 Å, 4 more O at 2.33 to 2.76 Å and 3 Ge at 2.86 to 3.09 Å (1 atom of Ge has moved 1.4 Å). Form B, which is 0.71 eV higher, is at (0.36, 0.20, 0.36), with 4 O at 2.03 to 2.23 Å, 2 more O at 2.44 Å and 2 Ge at 2.65 to 2.81 Å (1 atom of Ge has moved 1.5 Å). Form C, which is 0.76 eV higher, is at (0.05, 0.80, 0.02), with 6 O at 2.09 to 2.44 Å, 1 more O at 2.82 Å, 3 Ge at 2.72 to 3.09 Å and 3 Lu at 3.00 to 3.37 Å (3 atoms of Ge and O have moved up to 1.2 Å). Energies are counted from the interstitial's lowest form, and the potential's values, in the same supercell, are in brackets. Those values, all of the potential's other figures below and the lengths of the hops come from structures that the potential relaxed and DFT didn't. The interstitial's hop calculated in r²SCAN is one from form B to form B, of 3.45 Å, with its saddle at 10.06 eV (2.14). DFT's steps broke off before they had settled the saddle at 10.06 eV, so that energy is only the last step's, and is no result. The potential's own energies, on structures that it relaxed and DFT didn't, give 2.14 eV in this supercell. Taken as they stand, DFT's give a path along a, or along a like direction in a separate row at 10.06 eV. That figure comes from a run that broke down, so it is no result. Within one search, any second potential only recalculates the energies, with no atom moved, and its figures aren't given here.", "The remaining notes are on the crystal's structure and ground state.", "The crystal lies 18 meV per atom above another structure of this formula, one built by analogy with a form of Ho₂Ge₂O₇, in space group Fd-3m."]}, "run_times": {"this_calculation": ["The learned potential PET-MAD, relaxations and nudged elastic bands for an interstitial's hops, then single points of the smaller cell in PET-OMat (89 atoms, at least 4 paths, minima and saddles relaxed again with 177 atoms): 3.9 h on 16 vCPUs (AMD EPYC).", "The learned potential PET-OMat, relaxations and nudged elastic bands for an interstitial's hops, then single points of the smaller cell in PET-MAD (89 atoms, at least 12 paths, minima and saddles relaxed again with 177 atoms): 3.3 h on 16 vCPUs (Intel Xeon).", "The learned potential PET-OMat, finite-difference Hessian to precondition DFT's steps, 2 runs (89 atoms): 73 to 75 s each on 4 vCPUs (AMD EPYC).", "r²SCAN single point, 22 runs (89 atoms, 1 k-point, charged cell): 25 to 44 s each on 4 vCPUs (AMD EPYC), summing to 12 min.", "Together these used 117 vCPU-hours."]}}